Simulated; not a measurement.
{"formula": "La2Ag5Zn3", "space_group": "Ibam", "property": "electric field gradients and quadrupole couplings", "method": {"name": "r²SCAN", "program": "dft", "known_error": "In our tests on 74 crystals, 83 quadrupole couplings of various elements lay typically 10% from the measured ones, and within 25% four times in five, though small ones can be far off."}, "notes": ["The gradients are for atoms at rest. Vzz is the tensor's principal value of largest size. A coupling is the size of eQVzz/h, for the isotope's tabulated quadrupole moment Q (Stone, IAEA, INDC(NDS)-0833, 2021). A site's number counts its element's sites in the structure's order."], "caution": "Some of these results are doubtful; see the notes after them.", "values": {"sites": {"La": {"Vzz_1e21_V_per_m2": -2.12, "asymmetry": 0.32, "Vzz_axis": "at 66° to its shortest bond (to Zn)", "isotope": "139La", "quadrupole_coupling_size_MHz": 10.6, "highest_NQR_line_MHz": 2.24}, "Ag1": {"Vzz_1e21_V_per_m2": 11.1, "asymmetry": 0.2}, "Ag2": {"Vzz_1e21_V_per_m2": 4.96, "asymmetry": 0.12}, "Ag3": {"Vzz_1e21_V_per_m2": -7.4, "asymmetry": 0.44}, "Zn1": {"Vzz_1e21_V_per_m2": -3.54, "asymmetry": 0.99, "isotope": "67Zn", "quadrupole_coupling_size_MHz": 10.4, "highest_NQR_line_MHz": 2.76}, "Zn2": {"Vzz_1e21_V_per_m2": 3.46, "asymmetry": 0.64, "isotope": "67Zn", "quadrupole_coupling_size_MHz": 10.2, "highest_NQR_line_MHz": 2.87}}}, "structure": {"cell": {"a": 10.686, "b": 13.487, "c": 5.8}, "sites": [["La", "8j", 0.215, 0.1452, 0], ["Ag", "4a", 0, 0, 0.25], ["Ag", "8g", 0, 0.2994, 0.25], ["Ag", "8j", 0.1806, 0.4157, 0], ["Zn", "4b", 0.5, 0, 0.25], ["Zn", "8j", 0.0901, 0.8492, 0]], "relaxed_in": "r²SCAN", "starting_structure": "a calculated one from the Alexandria database"}, "ground_state": {"method": "r²SCAN", "program": "dft", "energy_above_hull_meV_per_atom": 47, "magnetic_order": "none"}, "notes_on_the_results": {"notes": ["At Ag1, Ag2, Ag3, Zn1 and Zn2, a coarser mesh of k-points may change the gradient by up to a quarter, or by 0.04 × 10²¹ V/m² where it is small.", "Where the asymmetry is near 1, Vzz's sign and axis say little."]}, "run_times": {"this_property": ["r²SCAN single point with electric field gradients, 2 runs (20 atoms): 26 s (540 k-points) and 28 s (288 k-points) on 16 vCPUs."]}}